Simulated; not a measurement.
{"formula": "Sr3CaI8", "space_group": "R-3m", "property": "one free layer's structure and bands, and the energy to peel it off the crystal", "method": {"name": "r²SCAN+rVV10, with HSE06 for the gap that is marked so", "program": "dft", "known_error": "In our tests its exfoliation energies lay within the wide scatter of measurements for three crystals and 35% under the one measurement for a fourth, the gaps of 11 monolayers were on average a fifth narrower than tunnelling spectra give on a substrate (which itself narrows them), and the ionisation energies of three dichalcogenides were within 0.15 eV of the usual values on a substrate, so that with the narrow gaps their affinities came out 0.4 to 0.6 eV too large, while wide-gap BN's ionisation energy was 1.5 eV too small. Those tests were all without HSE06."}, "notes": ["The layer's other figures leave out spin–orbit coupling.", "The shortest contact between the crystal's layers is I–I.", "The layer was relaxed with about 14 Å of vacuum between its images, keeping its symmetry, and wasn't tested for distortions or unstable vibrations. Its cell is converged to about 0.3% by its stress, with any steps made between relaxations in fixed cells.", "The space group and the ground state are the bulk crystal's, as are the sizes of the errors in the later notes, though their warnings about the method hold for the layer too.", "The remaining notes are on the crystal's structure and ground state.", "The gap of a halide in r²SCAN+rVV10 is typically 25 to 35% too narrow, by our tests.", "With spin–orbit coupling a gap in r²SCAN+rVV10 is usually too narrow, so it needn't be nearer the real one than the gap without."], "caution": "Some of these results are doubtful; see the notes after them.", "values": {"exfoliation_energy_meV_per_Å2": 9.3, "exfoliation_energy_meV_per_atom": 59, "layer_band_gap_eV": 4.51, "layer_gap_is_direct": true, "layer_valence_top_at": "Γ", "layer_conduction_bottom_at": "Γ", "layer_band_gap_hse06_eV": 5.09, "layer_band_gap_with_spin_orbit_eV": 4.18, "layer_ionisation_energy_eV": 7.16, "layer_electron_affinity_eV": 2.66, "layer_magnetic_order": "none", "layer_thickness_between_outermost_nuclei_Å": 3.68, "layer_strain_when_freed_percent": -0.3, "layer_spacing_in_the_crystal_Å": 6.97, "shortest_contact_between_layers_Å": 4.27}, "structure": {"free_layer": {"layer_group_in_its_standard_setting": "p-3m1", "cell": {"a": 9.35, "b": 9.35, "gamma": 120.0}, "columns": ["element", "x", "y", "height_Å"], "atoms": [["Sr", 0.0, 0.5, 0.0], ["Sr", 0.5, 0.0, 0.0], ["Sr", 0.5, 0.5, 0.0], ["Ca", 0.0, 0.0, 0.0], ["I", 0.6667, 0.3333, -1.842], ["I", 0.1605, 0.3209, -1.789], ["I", 0.1605, 0.8396, -1.789], ["I", 0.6791, 0.8396, -1.789], ["I", 0.3209, 0.1605, 1.789], ["I", 0.8396, 0.1605, 1.789], ["I", 0.8396, 0.6791, 1.789], ["I", 0.3333, 0.6667, 1.842]], "relaxed_in": "r²SCAN+rVV10"}, "bulk_crystal": {"cell": {"a": 9.376, "c": 20.917}, "sites": [["Sr", "9d", 0.5, 0, 0.5], ["Ca", "3b", 0, 0, 0.5], ["I", "6c", 0, 0, 0.2535], ["I", "18h", 0.1605, 0.8395, 0.5851]], "relaxed_in": "r²SCAN+rVV10", "starting_structure": "a calculated one from the Alexandria database"}}, "ground_state": {"method": "r²SCAN+rVV10", "program": "dft", "energy_above_hull_meV_per_atom": 14, "magnetic_order": "none"}, "notes_on_the_results": {"notes": ["Where the edges lie is less sure than the gap, since other valleys may come close.", "In HSE06, by the DFT code, at the same positions and without spin–orbit coupling, the layer's gap is 5.09 eV, direct or nearly so. The crystal's gap in HSE06 is 4.50 eV.", "In the DFT code's r²SCAN+rVV10, the layer's gap is 4.18 eV with spin–orbit coupling and 4.51 eV without.", "The remaining notes are on the crystal's structure and ground state.", "Learned potentials relaxed some other structures of this formula and put them higher, and DFT didn't calculate them, so one may still be lower."]}, "run_times": {"this_property": ["r²SCAN+rVV10 single point, 8 runs (12 atoms): from 11 s (9 k-points, cell with vacuum) to 47 s (36 k-points) on 4 vCPUs (Intel Xeon), summing to 3.1 min.", "r²SCAN+rVV10 single point (12 atoms, 36 k-points): 14 s on 16 vCPUs (Intel Xeon).", "r²SCAN+rVV10 relaxation in a fixed cell, 3 runs (12 atoms, 9 k-points, cell with vacuum, 4 steps): 12 to 13 s each on 16 vCPUs (Intel Xeon), summing to 38 s.", "r²SCAN+rVV10 single point with band energies, 4 runs (12 atoms, 9 k-points, cell with vacuum): from 22 s (bands at 17 k-points) to 52 s (bands at 43 k-points) on 16 vCPUs (Intel Xeon), summing to 2.4 min.", "HSE06 single point with band energies (12 atoms, 4 k-points, bands at 1 k-point, cell with vacuum): 20 s on 32 vCPUs (Intel Xeon).", "HSE06 single point (12 atoms, 16 k-points): 16 s on 16 vCPUs (Intel Xeon).", "r²SCAN+rVV10+SOC single point with band energies, 2 runs (12 atoms, 9 k-points, cell with vacuum): 28 s (with a search for the band edges over many further k-points) and 34 s (bands at 8 k-points) on 16 vCPUs (Intel Xeon).", "Together these used 96 vCPU-minutes."]}}